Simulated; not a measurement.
{"series": "On GaN(0001), with three F for every four top Ga atoms, one Ga atom takes one CH₃ after another", "what_changes": "their number", "about": "These values are gathered from the members' own records, and the series may have further members that aren't given here. A pair of members is compared in the methods that have both. The methods disagree on it if two put it in opposite orders, each by more than any stated margin, and it's otherwise too close to tell if one is within that margin. Signs are counted likewise. A percentage is null where the mean size is within the margin. Agreement between methods doesn't show that they're right.", "quantities": [{"quantity": "the energy to take up the last ligand from its acid, in eV", "methods_and_checks": ["A model of a step in thermal atomic layer etching. Materials and reagents are varied systematically, so this pair needn't be a known or workable etch. Each value is the energy of its equation's right side less the left, so a large positive one is a very unfavourable step. What isn't in square brackets is a gas. Each gas is the one written molecule, though some would condense or form dimers, as those of Al and Ga do strongly. Plane-wave PAW DFT, with no zero-point terms. Learned potentials proposed the structures, r²SCAN+rVV10 converged them, and any other method is a single point on those. RPBE has no dispersion term, so can put a state that dispersion binds, as it does a large adsorbed molecule, far too high. This sort missed our check against the temperatures at which chlorosilanes and TiCl₄ begin to etch fluoride powders, which tests only an order. Over 17 cases, the energy of an atom's whole removal from one flat face in r²SCAN+rVV10 put 28 of 38 like pairs (74%) in the measured order, where the mark was 75% and chance gives 50%. Those cases rest on seven slabs, and no other ligand or sort of surface was tested. With two or more ligands on the atom, one search alone can miss a far lower form. "], "members": [{"member": "1", "note": "[surface] + CH₄ → [Ga with 1 CH₃] + HF. With 1 CH₃, 6 of the surface's own F have gone to new sites, and that state's energy includes this, on which the methods can differ much. Its own record lists a doubt.", "r²SCAN+rVV10": 0.88, "HSE06-D3(BJ)": 0.62, "rev-vdW-DF2": 0.75, "RPBE": 0.78, "ωB97M-V": 0.8}, {"member": "2", "note": "[Ga with 1 CH₃] + CH₄ → [Ga with 2 CH₃] + HF. With 1 CH₃, 6 of the surface's own F have gone to new sites, and that state's energy includes this, on which the methods can differ much. With 2 CH₃, the Ga atom has moved 4.7 Å from its site, and is already partly removed, with no bond left to the N of the crystal. By a learned potential, the surface with 2 CH₃ on its Ga atom and 2 F fewer is metastable by about 2.3 eV. Its own record lists a doubt.", "r²SCAN+rVV10": 3.64, "HSE06-D3(BJ)": 3.26, "rev-vdW-DF2": 3.52, "RPBE": 3.04, "ωB97M-V": 3.61}, {"member": "3", "note": "[Ga with 2 CH₃] + CH₄ → [Ga with 3 CH₃] + HF. With 2 CH₃, the Ga atom has moved 4.7 Å from its site, and is already partly removed, with no bond left to the N of the crystal. With 3 CH₃, the Ga atom has moved 4.5 Å from its site, and is already partly removed, with no bond left to the N of the crystal. With 3 CH₃, a ligand is mainly bonded to a neighbouring Ga atom. By a learned potential, the surface with 3 CH₃ on its Ga atom and 3 F fewer is metastable by about 3.1 eV. Its own record lists a doubt.", "r²SCAN+rVV10": 1.86, "HSE06-D3(BJ)": 1.65, "rev-vdW-DF2": 1.66, "RPBE": 1.84, "ωB97M-V": 1.74}], "agreement": {"margin": 0.03, "all methods but RPBE": {"on_each_member's_sign": {"agree": 3, "disagree": 0}, "on_each_pair's_order": {"agree": 3, "disagree": 0}}, "all methods": {"on_each_member's_sign": {"agree": 3, "disagree": 0}, "on_each_pair's_order": {"agree": 3, "disagree": 0}}, "HSE06-D3(BJ) against r²SCAN+rVV10": {"on_each_member's_sign": {"agree": 3, "disagree": 0}, "on_each_pair's_order": {"agree": 3, "disagree": 0}, "mean_difference": -0.283, "mean_absolute_difference_as_percent_of_the_mean_size": 13.3, "mean_absolute_difference_in_changes_between_members_as_percent_of_their_mean_size": 6.2}, "rev-vdW-DF2 against r²SCAN+rVV10": {"on_each_member's_sign": {"agree": 3, "disagree": 0}, "on_each_pair's_order": {"agree": 3, "disagree": 0}, "mean_difference": -0.15, "mean_absolute_difference_as_percent_of_the_mean_size": 7.1, "mean_absolute_difference_in_changes_between_members_as_percent_of_their_mean_size": 2.9}, "ωB97M-V against r²SCAN+rVV10": {"on_each_member's_sign": {"agree": 3, "disagree": 0}, "on_each_pair's_order": {"agree": 3, "disagree": 0}, "mean_difference": -0.0767, "mean_absolute_difference_as_percent_of_the_mean_size": 3.6, "mean_absolute_difference_in_changes_between_members_as_percent_of_their_mean_size": 3.3}, "RPBE against r²SCAN+rVV10": {"on_each_member's_sign": {"agree": 3, "disagree": 0}, "on_each_pair's_order": {"agree": 3, "disagree": 0}, "mean_difference": -0.24, "mean_absolute_difference_as_percent_of_the_mean_size": 11.3, "mean_absolute_difference_in_changes_between_members_as_percent_of_their_mean_size": 21.0}}}, {"quantity": "the energy to take up the last ligand from another reagent, in eV", "methods_and_checks": ["A model of a step in thermal atomic layer etching. Materials and reagents are varied systematically, so this pair needn't be a known or workable etch. Each value is the energy of its equation's right side less the left, so a large positive one is a very unfavourable step. What isn't in square brackets is a gas. Each gas is the one written molecule, though some would condense or form dimers, as those of Al and Ga do strongly. Plane-wave PAW DFT, with no zero-point terms. Learned potentials proposed the structures, r²SCAN+rVV10 converged them, and any other method is a single point on those. RPBE has no dispersion term, so can put a state that dispersion binds, as it does a large adsorbed molecule, far too high. This sort missed our check against the temperatures at which chlorosilanes and TiCl₄ begin to etch fluoride powders, which tests only an order. Over 17 cases, the energy of an atom's whole removal from one flat face in r²SCAN+rVV10 put 28 of 38 like pairs (74%) in the measured order, where the mark was 75% and chance gives 50%. Those cases rest on seven slabs, and no other ligand or sort of surface was tested. With two or more ligands on the atom, one search alone can miss a far lower form. "], "members": [{"member": "1", "note": "[surface] + Al(CH₃)₃ → [Ga with 1 CH₃] + AlF(CH₃)₂. With 1 CH₃, 6 of the surface's own F have gone to new sites, and that state's energy includes this, on which the methods can differ much. Its own record lists a doubt.", "r²SCAN+rVV10": -1.29, "HSE06-D3(BJ)": -1.42, "rev-vdW-DF2": -1.36, "RPBE": -1.28, "ωB97M-V": -1.32}, {"member": "2", "note": "[Ga with 1 CH₃] + Al(CH₃)₃ → [Ga with 2 CH₃] + AlF(CH₃)₂. With 1 CH₃, 6 of the surface's own F have gone to new sites, and that state's energy includes this, on which the methods can differ much. With 2 CH₃, the Ga atom has moved 4.7 Å from its site, and is already partly removed, with no bond left to the N of the crystal. By a learned potential, the surface with 2 CH₃ on its Ga atom and 2 F fewer is metastable by about 2.3 eV. Its own record lists a doubt.", "r²SCAN+rVV10": 1.47, "HSE06-D3(BJ)": 1.22, "rev-vdW-DF2": 1.42, "RPBE": 0.98, "ωB97M-V": 1.5}, {"member": "3", "note": "[Ga with 2 CH₃] + Al(CH₃)₃ → [Ga with 3 CH₃] + AlF(CH₃)₂. With 2 CH₃, the Ga atom has moved 4.7 Å from its site, and is already partly removed, with no bond left to the N of the crystal. With 3 CH₃, the Ga atom has moved 4.5 Å from its site, and is already partly removed, with no bond left to the N of the crystal. With 3 CH₃, a ligand is mainly bonded to a neighbouring Ga atom. By a learned potential, the surface with 3 CH₃ on its Ga atom and 3 F fewer is metastable by about 3.1 eV. Its own record lists a doubt.", "r²SCAN+rVV10": -0.32, "HSE06-D3(BJ)": -0.38, "rev-vdW-DF2": -0.44, "RPBE": -0.22, "ωB97M-V": -0.38}], "agreement": {"margin": 0.03, "all methods but RPBE": {"on_each_member's_sign": {"agree": 3, "disagree": 0}, "on_each_pair's_order": {"agree": 3, "disagree": 0}}, "all methods": {"on_each_member's_sign": {"agree": 3, "disagree": 0}, "on_each_pair's_order": {"agree": 3, "disagree": 0}}, "HSE06-D3(BJ) against r²SCAN+rVV10": {"on_each_member's_sign": {"agree": 3, "disagree": 0}, "on_each_pair's_order": {"agree": 3, "disagree": 0}, "mean_difference": -0.147, "mean_absolute_difference_as_percent_of_the_mean_size": 14.3, "mean_absolute_difference_in_changes_between_members_as_percent_of_their_mean_size": 6.9}, "rev-vdW-DF2 against r²SCAN+rVV10": {"on_each_member's_sign": {"agree": 3, "disagree": 0}, "on_each_pair's_order": {"agree": 3, "disagree": 0}, "mean_difference": -0.08, "mean_absolute_difference_as_percent_of_the_mean_size": 7.8, "mean_absolute_difference_in_changes_between_members_as_percent_of_their_mean_size": 2.5}, "ωB97M-V against r²SCAN+rVV10": {"on_each_member's_sign": {"agree": 3, "disagree": 0}, "on_each_pair's_order": {"agree": 3, "disagree": 0}, "mean_difference": -0.02, "mean_absolute_difference_as_percent_of_the_mean_size": 3.9, "mean_absolute_difference_in_changes_between_members_as_percent_of_their_mean_size": 3.3}, "RPBE against r²SCAN+rVV10": {"on_each_member's_sign": {"agree": 3, "disagree": 0}, "on_each_pair's_order": {"agree": 3, "disagree": 0}, "mean_difference": -0.127, "mean_absolute_difference_as_percent_of_the_mean_size": 19.5, "mean_absolute_difference_in_changes_between_members_as_percent_of_their_mean_size": 21.4}}}]}